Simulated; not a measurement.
{"formula": "Ba3InP3", "space_group": "Pnma", "property": "refractive index and optical absorption", "method": {"name": "r²SCAN+rVV10 by independent particles, moved to HSE06's gap, without excitons, local fields, phonons or spin–orbit coupling", "program": "dft", "known_error": "In our tests on 54 crystals with direct gaps over 1.2 eV, it missed the refractive index measured below the gap by 3% on average, while Abbe numbers were about a quarter too high, and absorption near the edge was often only half the measured."}, "notes": ["The onsets share the error of HSE06's gap. In our tests on 150 semiconductors to which it gave 1 to 4 eV, HSE06 missed the measured gap by 0.3 eV on average, and was up to about 1 eV too narrow in ionic ones."], "caution": "Some of these results are doubtful; see the notes after them.", "values": {"refractive_index_at_long_wavelengths": 2.92, "electronic_permittivity": 8.51, "refractive_index_at_589_nm": 3.41, "refractive_index_at_589_nm_by_polarisation": {"along a": 3.48, "along b": 3.29, "along c": 3.48}, "birefringence_at_long_wavelengths": 0.082, "birefringence_at_589_nm": 0.183, "abbe_number": null, "onset_of_direct_absorption_at_1_per_μm_eV": 1.54, "onset_above_band_gap_eV": 0.34, "onset_of_direct_absorption_at_10_per_μm_eV": 2.39, "direct_absorption_at_589_nm_per_μm": 7.4, "efficiency_of_an_ideal_solar_cell_0.5_μm_thick_by_direct_absorption_percent": 22.8}, "structure": {"cell": {"a": 13.748, "b": 4.5, "c": 14.124}, "sites": [["Ba", "4c", 0.0829, 0.25, 0.1066], ["Ba", "4c", 0.2768, 0.25, 0.303], ["Ba", "4c", 0.3652, 0.25, 0.0021], ["In", "4c", 0.0529, 0.25, 0.7038], ["P", "4c", 0.0409, 0.25, 0.3503], ["P", "4c", 0.0843, 0.25, 0.8835], ["P", "4c", 0.2294, 0.25, 0.6303]], "relaxed_in": "r²SCAN+rVV10", "starting_structure": "a calculated one from the Alexandria database"}, "ground_state": {"method": "r²SCAN+rVV10", "program": "dft", "energy_above_hull_meV_per_atom": 0, "magnetic_order": "none"}, "notes_on_the_results": {"notes": ["Every transition is moved up by 0.36 eV, which makes the least direct gap 1.20 eV, as in HSE06. That is also its band gap.", "The transition across r²SCAN+rVV10's least direct gap, at Γ, is forbidden or nearly so: its Kane energy 2|p|²/m is under 0.01 eV. The first transition at that point whose mean Kane energy is 1 eV or more lies 0.42 eV higher.", "Direct absorption that is under 1 per μm, but can still matter in a thick piece, begins at the least direct gap of 1.20 eV.", "Some polarisation reaches 1 per μm at 1.49 eV, and at 1.63 eV all of them do, a spread of 0.14 eV. By axis, it is first reached at 1.61 eV along a, 1.49 eV along b and 1.63 eV along c. In between, the strongest absorption falls back to 1.5 per μm, at 1.60 eV.", "Up to 8 eV, the mean ε₂, smoothed, has a peak of 11 at 3.3 eV.", "Light of 589 nm lies above the direct gap, so the index there is the real part of a complex one, which we haven't tested and which can change fast with the wavelength. The mean index rises by 0.3704 from 656 to 486 nm, for an Abbe number of 6.5, which doesn't count, since the crystal absorbs at or near those wavelengths.", "Sunlight (AM1.5G) offers 40.0 mA/cm² above the band gap of 1.20 eV, of which a film 500 nm thick on a mirror, with no reflection at its front, absorbs 27.6. With only the radiative loss of a perfect absorber with that gap, a film's efficiency would be 22.8%.", "The remaining notes are on the crystal's structure and ground state.", "Learned potentials relaxed some other structures of this formula and put them higher, and DFT didn't calculate them, so one may still be lower.", "At its size, the gap in r²SCAN+rVV10 is typically 20 to 40% too narrow, by our tests, and can be under half the real one."]}, "run_times": {"this_property": ["HSE06 single point with band energies (28 atoms, 6 k-points, bands at 7 k-points): 48 s on 32 vCPUs (AMD EPYC).", "r²SCAN+rVV10 single point with independent-particle optics, 2 runs (28 atoms, 40 k-points): 56 s (1 k-point for the optics, 105 empty bands) and 27 min (212 empty bands) on 16 vCPUs (AMD EPYC).", "Together these used 7.8 vCPU-hours."]}}